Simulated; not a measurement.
{"conductor": "W (bcc)", "boundary": "Σ19 (532)[-111] symmetric tilt boundary", "disorientation_deg": 46.8, "series": ["The resistance of grain boundaries in W (bcc): symmetric tilt about [-111]", "The resistance of the Σ19 (532)[-111] symmetric tilt boundary in cubic conductors"], "method": "Landauer transmission at zero bias between two semi-infinite perfect crystals, from plane-wave PAW DFT in our DFT code, in r²SCAN, PBEsol, LAK (the meta-GGA of Lebeda, Aschebrock and Kümmel) and PBEsol+SOC (with spin–orbit coupling), all on one structure. The junction's potential comes from a slab of 96 atoms, with about 15 Å or more of each crystal, k-points that span 38 Å or more, a Gaussian smearing of 0.1 eV and no search for lower electronic states. Each crystal's potential comes from a bulk run of its own. The plane waves fade out smoothly around 330 eV in r²SCAN, 330 eV in PBEsol, 570 eV in LAK and 330 eV in PBEsol+SOC. The conductance per area, G, is averaged over the electrons' energies at 300 K, with the atoms at rest, and is summed over 1,125 inequivalent k-points in r²SCAN, which the program refined. With G₁ and G₂ the perfect crystals' ballistic conductances, the specific resistance is 1/G − (1/G₁ + 1/G₂)/2, a formula that takes the arriving electrons' directions to be randomised. 1 fΩ m² is 10⁻¹⁵ Ω m². In r²SCAN, PBEsol, LAK and PBEsol+SOC we left out the program's second self-consistent run, at 300 K and on refined k-points.", "structure_found_by": "The clean boundary is flat, ordered and at 0 K. 1,848 trials on interatomic potentials, ranked by the learned potential PET-MAD, proposed its forms. r²SCAN relaxed the best in a periodic bicrystal, whose boundaries are about 14 Å apart, and this is the lowest that ended soundly, or the simplest that ties with it. It was then set between two perfect crystals at r²SCAN's lattice, which were held at the offset of that bicrystal's grains, and r²SCAN relaxed the 20 Å between them again, in a slab with about 7 Å or more of each.", "tests": "On 15 ordered grain boundaries in 11 conductors, 25 Å of each crystal in the slab changed the resistance by at most 0.5%. Relaxing a region about 10 Å thicker around each of those boundaries changed its resistance by at most 2%. As a second code, SIESTA with TBtrans repeated 200 of our smaller ordered boundaries in PBEsol, on the same structures and by the same formula. Of those, 95 had a guest, and 183 were drawn at random. It gave no result on 2 more. Our DFT code's whole resistance differed from SIESTA's by a median 1.3%, and by at most 20%.", "lab_check": "This method missed its lab check. As a share of what measured polycrystals show for each boundary crossed, which is itself uncertain by up to twofold, the median resistance of clean coincidence boundaries was about 90% in Al, 20% in Cu and 20% in Ni. Against less certain measurements it was about 50% in Au and 80% in Mo. Aluminium's coherent twin resisted 9 times as much as in its one measurement, in each of two programs. Earlier studies by this method missed too, as real boundaries in bulk metals resisted more than the calculated ones.", "results": {"r²SCAN": {"specific_resistance_fOhm_m2": 1.18, "conductance_per_fOhm_m2": 0.4213, "perfect_crystal's_ballistic_conductance_per_fOhm_m2": 0.835, "percent_of_channels_reflected": 49.5, "program's_estimate_of_the_k_sum's_error_in_the_conductance_percent": 0.7}, "PBEsol": {"specific_resistance_fOhm_m2": 1.11, "conductance_per_fOhm_m2": 0.4551, "perfect_crystal's_ballistic_conductance_per_fOhm_m2": 0.919, "percent_of_channels_reflected": 50.5, "program's_estimate_of_the_k_sum's_error_in_the_conductance_percent": 0.7}, "LAK": {"specific_resistance_fOhm_m2": 1.34, "conductance_per_fOhm_m2": 0.3691, "perfect_crystal's_ballistic_conductance_per_fOhm_m2": 0.729, "percent_of_channels_reflected": 49.4, "program's_estimate_of_the_k_sum's_error_in_the_conductance_percent": 0.6}, "PBEsol+SOC": {"specific_resistance_fOhm_m2": 1.31, "conductance_per_fOhm_m2": 0.3856, "perfect_crystal's_ballistic_conductance_per_fOhm_m2": 0.779, "percent_of_channels_reflected": 50.5, "program's_estimate_of_the_k_sum's_error_in_the_conductance_percent": 0.8}}, "range_across_methods_as_percent_of_their_mean": 18.5, "resistivity_that_one_such_boundary_across_a_line_every_10_nm_would_add_uOhm_cm": {"r²SCAN": 11.8, "PBEsol": 11.1, "LAK": 13.4, "PBEsol+SOC": 13.1}, "copper_calculated_likewise": {"boundary": "Σ5 (210)[001] symmetric tilt boundary", "specific_resistance_fOhm_m2": {"r²SCAN": 0.142, "PBEsol": 0.14, "LAK": 0.146}, "this_boundary's_over_that": {"r²SCAN": 8.3, "PBEsol": 7.9, "LAK": 9.2}}, "the_boundary": {"about": "In r²SCAN, for the clean boundary in the periodic bicrystal. A bond joins atoms within 3.83 Å. An atom is disturbed if its neighbours lie, as a root mean square, over a tenth of the shortest bond from their places in either grain.", "lattice_constants_A": [3.169, 3.169, 3.169], "energy_J_m2": 2.298, "excess_volume_A3_per_A2": 0.25, "repeat's_area_A2": 31.0, "the_boundary's_plane_is": "no mirror or glide plane", "disturbed_atoms_per_nm2": 29.1, "net_bonds_missing_per_nm2": 6.5, "shortest_distances_A": {"bicrystal": {"W–W": 2.53}, "bulk": {"W–W": 2.74}}}, "its_electrons": {"method": "r²SCAN", "percent_reflected_at_0.15_eV_below_the_Fermi_level_at_it_and_0.15_eV_above": [49, 49, 52], "least_and_most_Bader_charge_e": {"between_the_crystals": {"W": [-0.09, 0.05]}, "in_the_lower_crystal": {"W": 0.0}}}, "structure": {"repeat_in_the_plane_A": [[2.7444, 0.0, 0.0], [-0.9148, 11.2785, 0.0]], "lower_crystal": {"fills_the_heights_below_A": 3.942, "vectors_A": [[2.7444, 0.0, 0.0], [-0.9148, 11.2785, 0.0], [0.0, -4.452, 0.5141]], "atoms_A": [["W", -0.526, 10.263, 6.77]]}, "atoms_between_A": [["W", 1.306, 9.954, 4.196], ["W", 1.303, 5.519, 4.719], ["W", 1.3, 1.056, 5.203], ["W", 0.386, 7.875, 5.759], ["W", 0.385, 3.452, 6.251], ["W", -0.533, 10.238, 6.738], ["W", 2.221, 5.816, 7.326], ["W", 2.218, 1.366, 7.74], ["W", 1.308, 8.147, 8.382], ["W", 1.314, 3.765, 8.836], ["W", 0.375, 10.519, 9.244], ["W", 0.418, 6.105, 9.978], ["W", 0.392, 1.667, 10.243], ["W", -0.475, 8.408, 11.074], ["W", 2.228, 4.015, 11.438], ["W", 1.259, 10.804, 11.639], ["W", 1.387, 6.317, 12.7], ["W", 1.282, 1.832, 12.745], ["W", -0.455, 10.785, 13.961], ["W", 0.447, 4.048, 14.109], ["W", 0.543, 8.313, 14.494], ["W", 1.468, 1.63, 15.392], ["W", 1.447, 6.063, 15.655], ["W", 1.419, 10.472, 16.368], ["W", 2.356, 3.725, 16.775], ["W", -0.391, 8.109, 17.222], ["W", 0.543, 1.322, 17.874], ["W", 0.532, 5.774, 18.286], ["W", 0.528, 10.197, 18.862], ["W", 1.445, 3.408, 19.356], ["W", 1.44, 7.834, 19.845], ["W", 2.358, 1.013, 20.408], ["W", -0.391, 5.475, 20.885], ["W", -0.393, 9.909, 21.419], ["W", 0.526, 3.098, 21.929], ["W", 0.523, 7.541, 22.438], ["W", 1.441, 0.719, 22.966], ["W", 1.443, 5.172, 23.462]], "upper_crystal": {"fills_the_heights_above_A": 23.725, "vectors_A": [[-2.7444, 0.0, 0.0], [0.9148, -11.2785, 0.0], [0.0, 4.452, 0.5141]], "atoms_A": [["W", 2.355, 1.015, 20.384]]}}, "run_times": ["r²SCAN relaxation between two leads, in our DFT code (66 atoms): 19 s on one H100.", "r²SCAN transmission in our DFT code (96 atoms): 166 s on one H100.", "PBEsol transmission in our DFT code (96 atoms): 142 s on one H100.", "LAK transmission in our DFT code (96 atoms): 180 s on one H100.", "PBEsol+SOC transmission in our DFT code (96 atoms): 714 s on one H100."]}